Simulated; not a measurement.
{"formula": "SrCaMg2F8", "space_group": "I-4", "property": "band gap", "method": {"name": "HSE06, without phonons or spin–orbit coupling, but for the values that name the coupling", "program": "dft"}, "notes": ["Coordinates of k are in the reciprocal axes of the conventional cell."], "structure": {"cell": {"a": 5.33, "c": 11.206}, "sites": [["Sr", "2a", 0, 0, 0], ["Ca", "2c", 0, 0.5, 0.25], ["Mg", "2b", 0, 0, 0.5], ["Mg", "2d", 0, 0.5, 0.75], ["F", "8g", 0.165, 0.252, 0.4089], ["F", "8g", 0.1827, 0.749, 0.8346]], "relaxed_in": "r²SCAN", "starting_structure": "a calculated one from the Alexandria database"}, "values": {"band_gap_eV": 9.15, "gap_type": "indirect, but nearly direct", "valence_top_at": "zone-boundary point k = (0, 0, 1)", "conduction_bottom_at": "Γ", "least_direct_gap_eV": 9.17, "least_direct_gap_at": "Γ", "band_gap_with_spin_orbit_eV": 9.15}, "ground_state": {"method": "r²SCAN", "program": "dft", "energy_above_hull_meV_per_atom": 67, "band_gap_eV": 7.76, "magnetic_order": "none"}, "notes_on_the_results": {"notes": ["Spin–orbit coupling doesn't change the gap in r²SCAN on this structure, and so is taken not to change HSE06's."], "on_the_method": {"known_error": "In our tests on 19 halides to which it gave over 6 eV, HSE06 was 2 eV narrower than the measured gap on average."}}, "run_times": {"this_property": ["HSE06 single point with band energies (12 atoms, 32 k-points, bands at 3 k-points): 18 s on 16 vCPUs (AMD EPYC).", "r²SCAN+SOC single point with band energies (12 atoms, 75 k-points, with a search for the band edges over many further k-points): 27 s on 16 vCPUs (AMD EPYC).", "Together these used 12 vCPU-minutes.", "Of these, the runs added for a study of the band edges with spin–orbit coupling (methods run: r²SCAN+SOC) used 7.2 vCPU-minutes.", "A calculation may also rest on runs that weren't added for it."]}}